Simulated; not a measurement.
{"formula": "InF3", "space_group": "R-3c", "property": "vacancy", "of": {"defect": "In vacancy", "charge": 0}, "method": {"name": "r²SCAN supercell, relaxed in a fixed cell", "program": "dft", "known_error": "In 25 pure metals the vacancy's energy was 0.3 eV from the measured one on average and up to 1.1 eV off, and five vacancies other than O's in compounds with a gap were 0.2 to 1.1 eV too low; no alloy or metallic compound was checked, and of magnetic compounds only two oxides, whose O vacancies were 0.3 and 0.9 eV too high."}, "notes": ["It is in a supercell of 64 atoms that repeats every 10.6 Å.", "In the compound the chemical potential of In is at most its element's, and wherever it is lower, the vacancy costs less by as much.", "Only the neutral defect was calculated, though in a crystal with a gap a charged one may cost less.", "The remaining notes are on the crystal's structure and ground state.", "The gap of a halide in r²SCAN is typically 25 to 35% too narrow, by our tests."], "caution": "Some of these results are doubtful; see the notes after them.", "values": {"formation_energy_with_its_atom_put_in_its_element_eV": 14.3, "the_same_with_no_atom_moved_eV": 15.66, "element_as": "tetragonal In (space group I4/mmm)", "change_of_net_moment_muB": 1.0}, "structure": {"cell": {"a": 5.294, "c": 14.604}, "sites": [["In", "6b", 0, 0, 0], ["F", "18e", 0.3667, 0, 0.25]], "relaxed_in": "r²SCAN", "starting_structure": "a measured one from the Crystallography Open Database"}, "ground_state": {"method": "r²SCAN", "program": "dft", "energy_above_hull_meV_per_atom": 0, "magnetic_order": "none"}, "notes_on_the_results": {"notes": ["Relaxing moves the nearest atoms: 6 F by between 0.57 Å inwards and 0.24 Å outwards. That counts only the distance from the site, and the whole move is up to 2.52 Å. The distances that shorten by 0.4 Å or more, to under 3.6 Å, are 1 F–In from 4.70 to 2.83 Å, 2 F–F from 2.92 to 1.69 Å, 1 F–In from 3.82 to 3.16 Å, 1 F–In from 3.82 to 3.30 Å, 1 F–In from 3.82 to 3.40 Å, 1 F–F from 2.92 to 1.96 Å and 4 more, which may include new bonds.", "The crystal's gap in r²SCAN is 5.13 eV, and the vacancy leaves 1.0 electrons in it, about 0.3 eV above the valence band, and 2.0 electrons in it, about 1.0 eV above the valence band, and 4.0 electrons in it, about 1.6 eV above the valence band, and 1.0 empty states in it, about 2.5 eV above the valence band, and 2.0 empty states in it, about 3.4 eV above the valence band. Further filled levels lie up to about 0.3 eV above the valence band.", "Many real oxides, nitrides and halides trap a hole on one or two anions beside a cation's vacancy, and a functional without exact exchange tends to spread it. So such a vacancy's empty levels may lie much deeper in the gap, and nothing here shows that it is a shallow acceptor.", "A learned potential (PET-OMat) gave DFT its first guess. It also pushed the atoms around this vacancy to look for other minima, and the lowest that it reached in that way led DFT to a higher form. Three further starting structures for DFT had a new bond between two of the vacancy's anions, or one anion moved into the empty site. One of the first kind gave the lowest form. Also relaxed: the same site from a pushed guess, 0.14 eV higher (its largest move is F's 2.92 Å, its shortest new contact is F–F at 1.66 Å and its highest filled level lies about 1.7 eV above the valence band); the same site from a starting structure with bonded anions, 0.18 eV higher (its largest move is F's 2.41 Å and its highest filled level lies about 1.7 eV above the valence band); the same site from a starting structure with an anion in the empty site, 0.44 eV higher (its largest move is F's 1.56 Å, its shortest new contact is F–F at 1.40 Å and its highest filled level lies about 1.6 eV above the valence band); the same site from its first guess, 1.06 eV higher."]}, "run_times": {"this_property": ["The learned potential PET-OMat, relaxations of a supercell with a vacancy (63 atoms, 1 defect position): 42 s on 16 vCPUs (Intel Xeon).", "r²SCAN relaxation in a fixed cell, 13 runs (9 k-points): from 16 s (63 atoms, 5 steps) to 2.4 min (63 atoms, spin-polarised, 15 steps) on 16 vCPUs (AMD EPYC), summing to 14 min.", "r²SCAN single point, 20 runs (63 atoms, spin-polarised): from 11 s to 69 s (both of those: 9 k-points) on 16 vCPUs (AMD EPYC), summing to 14 min.", "r²SCAN single point, 2 runs (8 atoms): 5 s (72 k-points) and 6 s (128 k-points) on 4 vCPUs (AMD EPYC).", "Together these used 7.8 vCPU-hours.", "Its runs, timed or not, include those on the perfect crystal, but not any shared ones behind its element's energy."]}}